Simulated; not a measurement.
{"formula": "Li2USnCl8", "space_group": "P-1", "property": "magnetic ordering temperature, exchange couplings and magnons", "method": {"name": "r²SCAN+U (U = 1 eV on uranium) fit to collinear orders' energies, with a classical Monte Carlo", "program": "The DFT code and UppASD 6.0.2", "known_error": "Our tests had too few crystals with such spins to give its error."}, "notes": ["These values belong to the calculated collinear order, which may well not be the real one, and another order would have others.", "The couplings are from the energies of collinear orders, with the relaxed crystal held. 14 runs were made, in cells of up to 24 atoms. The k-meshes have 16 to 20 points.", "The Curie–Weiss temperature is much rougher than an ordering temperature, and can have the wrong sign where couplings compete.", "With the same couplings, quantum spins S would have mean-field and Curie–Weiss temperatures (S + 1)/S times as large as these classical ones.", "With a U the couplings and magnons may still be too strong. Classical spins order too low, which can hide that in the temperature.", "The remaining notes are on the crystal's structure and ground state.", "The ground state's moments on uranium are the spins alone, without the orbital moments that spin–orbit coupling brings. The real moments on uranium, and their order, may be quite different, or they may vanish.", "In our tests on UO₂, CeO₂ and CeF₃, the gap in r²SCAN+U was about 1 to 3 eV too narrow (against the measured gaps in Chen and Kaltsoyannis, J. Phys. Chem. C 126, 11426, 2022; Lukens et al., Chemical Science, 2023; and Itoh et al., Journal of Luminescence, 2009).", "r²SCAN+U can choose the wrong magnetic order, or give one to a crystal that really has none."], "caution": "Some of these results are doubtful; see the notes after them.", "structure": {"cell": {"a": 6.456, "b": 6.639, "c": 8.515, "alpha": 107.36, "beta": 90.18, "gamma": 101.28}, "sites": [["Li", "2i", 0.4523, 0.6398, 0.6715], ["U", "1a", 0, 0, 0], ["Sn", "1b", 0, 0, 0.5], ["Cl", "2i", 0.1114, 0.7726, 0.1783], ["Cl", "2i", 0.1132, 0.7555, 0.7086], ["Cl", "2i", 0.3739, 0.2494, 0.0598], ["Cl", "2i", 0.3992, 0.2645, 0.5533]], "relaxed_in": "r²SCAN+U (U = 1 eV on uranium)", "starting_structure": "a calculated one from the Alexandria database"}, "values": {"curie_temperature_K": null}, "ground_state": {"method": "r²SCAN+U", "program": "dft", "energy_above_hull_meV_per_atom": 36, "magnetic_order": "ferromagnetic", "kind_of_order_is_decided_in_this_method": false}, "notes_on_the_results": {"notes": ["Because of the f moments of U, none of the figures below is given as a value.", "They are fitted to E = −Σ J e·e over pairs of unit vectors, so a positive J favours parallel spins. There are 5 couplings, out to 9.1 Å, which take in those of longer bonds. Of the couplings, 1 is too small to tell from none, and taken as none. The fit misses the energies by 0.00 meV per spin, where those energies span 0.08 meV per spin. The spins are U 2.0 μB, by the orders' net moments. Spin–orbit coupling is left out, and the functional describes the f moments of U badly, so what follows may be far from the truth. One of the orders lies 0.06 meV per spin below the calculated order.", "The chief couplings in meV, each with the first atom's number of such neighbours: U–U +0.01 (2 at 6.46 Å), +0.01 (2 at 6.64 Å), 0.00 (2 at 8.31 Å), −0.03 (2 at 8.52 Å).", "All of one atom's couplings add up to: U −0.03 meV.", "Cooled in UppASD, the model ends in another collinear order, 0.06 meV per spin below this order. In that state the U–U pairs at 8.52 Å that are parallel in this order have a mean cosine of −1.00.", "In a classical Monte Carlo (UppASD) the cooled state orders at 0.23 K, against 0.34 K in mean field. That state isn't the collinear order that was calculated. The order's stiffness depends on distant couplings, which stand in for all longer ones, so the Monte Carlo's figure is rough. The Curie–Weiss temperature is −0.11 K for these classical spins.", "The remaining notes are on the crystal's structure and ground state.", "The magnetic order is undecided, since the lowest states are too close to rank with confidence.", "The gap depends on the order: in r²SCAN+U and on the same k-points, another state, with opposed spins and no net moment, has a gap that is 0.08 eV wider."]}, "run_times": {"this_property": ["r²SCAN+U single point, 14 runs (24 atoms, spin-polarised): from 31 s to 93 s (both of those: 16 k-points) on 16 vCPUs, summing to 12 min.", "UppASD, classical Heisenberg Monte Carlo temperature scan with the model's ground state (1 spin and 4 couplings per cell, supercells of some thousands of spins): 23 s on 16 vCPUs (AMD EPYC).", "Together these used 3.4 vCPU-hours."]}}